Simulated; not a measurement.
{"formula": "Rb2NaNiF6", "space_group": "I4/mmm", "property": "refractive index and optical absorption", "method": {"name": "r²SCAN+U by independent particles, moved to HSE06's gap, without excitons, local fields, phonons or spin–orbit coupling", "program": "dft", "known_error": "We have no test on magnets, and in our tests on 54 other crystals with direct gaps over 1.2 eV, it missed the refractive index measured below the gap by 3% on average."}, "notes": ["Those differ slightly, which adds to the error of any difference between the runs, and can by itself fail a check.", "The onsets share the error of HSE06's gap. In our tests on 44 magnetic insulators of 3d metals, HSE06 missed the measured gap, mostly an edge of absorption, by 0.7 eV on average, and was usually too wide.", "Coordinates of k are in the reciprocal axes of the conventional cell.", "The remaining notes are on the crystal's structure and ground state.", "In our tests on five chlorides and bromides, the gap in r²SCAN with a U was up to 1.5 eV too narrow. We have tested no fluoride, whose gap may be several eV too narrow.", "r²SCAN+U can choose the wrong magnetic order, or give one to a crystal that really has none.", "With a U, an order of the d orbitals can distort a crystal far more than it really does."], "caution": "Some of these results are doubtful; see the notes after them.", "values": {"refractive_index_at_long_wavelengths": 1.53, "electronic_permittivity": 2.34, "refractive_index_at_589_nm": 1.55, "refractive_index_at_589_nm_by_polarisation": {"across c": 1.58, "along c": 1.49}, "birefringence_at_long_wavelengths": 0.076, "birefringence_at_589_nm": 0.083, "abbe_number": 27, "onset_of_direct_absorption_at_1_per_μm_eV": 3.11, "onset_above_band_gap_eV": 0.08, "onset_of_direct_absorption_at_10_per_μm_eV": 5.23, "direct_absorption_at_589_nm_per_μm": 0, "efficiency_of_an_ideal_solar_cell_0.5_μm_thick_by_direct_absorption_percent": 2.2}, "structure": {"cell": {"a": 5.827, "c": 8.525}, "sites": [["Rb", "4d", 0, 0.5, 0.25], ["Na", "2a", 0, 0, 0], ["Ni", "2b", 0, 0, 0.5], ["F", "4e", 0, 0, 0.2641], ["F", "8h", 0.2786, 0.2786, 0]], "relaxed_in": "r²SCAN+U (U = 2.4 eV on Ni)", "starting_structure": "a calculated one from the Materials Project"}, "ground_state": {"method": "r²SCAN+U", "program": "dft", "energy_above_hull_meV_per_atom": 0, "magnetic_order": "ferromagnetic", "kind_of_order_is_decided_in_this_method": false}, "notes_on_the_results": {"notes": ["Every transition is moved up by 1.90 eV, which makes the least direct gap 3.10 eV, as in HSE06. The band gap in HSE06 is 3.03 eV, and without phonons nothing is absorbed between the two.", "The transition across r²SCAN+U's least direct gap, at the zone-boundary point k = (0.5, 0.5, 0.5), is weak: its Kane energy 2|p|²/m is 0.04 eV, as a mean over polarisations (0.00 across c and 0.13 along c). No transition at that point up to 3.0 eV higher has a mean Kane energy of 1 eV.", "Some polarisation reaches 1 per μm at 3.10 eV, and at 3.18 eV all of them do, a spread of 0.08 eV. By axis, it is first reached at 3.18 eV across c and 3.10 eV along c.", "The mean indices, the absorption, its onsets and the efficiency are from n and k averaged over the three principal polarisations, whose permittivities are the eigenvalues of the complex tensor. The electronic permittivity is the mean of those eigenvalues in the static limit, and so needn't be the mean index squared.", "Sunlight (AM1.5G) offers 1.7 mA/cm² above the band gap of 3.03 eV, of which a film 500 nm thick on a mirror, with no reflection at its front, absorbs 0.9 by direct transitions. With only the radiative loss of a perfect absorber with that gap, a film's efficiency would be 2.2%. That is as uncertain as the absorption near the edge.", "At photon energies where a polarisation has a negative ε₁ and an ε₂ under 0.05, it reflects light and hardly absorbs it, so its k counts as zero in the absorption, the onsets and the efficiency.", "The shift exceeds the gap that it corrects, so the strength of the absorption near the edge is uncertain. Where that absorption is strong, the index is uncertain too, even at long wavelengths. In a magnet one shift for all transitions is crude, and those within an ion's own shell, which colour many such crystals, are missing.", "The remaining notes are on the crystal's structure and ground state.", "The starting structure has space group Fm-3m with 10 atoms in the primitive cell.", "The search for the ground state also went on from the structure and moments of another calculation of this crystal, which had ended lower than its usual starts, and whose times aren't counted here. That calculation began from its own structure, in space group P4/mmm, which may have been a measured one."]}, "run_times": {"this_property": ["HSE06 single point with band energies (10 atoms, 75 k-points, bands at 4 k-points, spin-polarised): 55 s on 16 vCPUs (Intel Xeon).", "PBEsol+U single point (10 atoms, 16 k-points, spin-polarised): 5 s on 4 vCPUs (Intel Xeon).", "PBEsol+U single point (10 atoms, 16 k-points, spin-polarised): 4 s on 16 vCPUs (Intel Xeon).", "PBEsol+U search for the lowest filling of the orbitals (10 atoms, 16 k-points, spin-polarised, light settings): 21 s on 4 vCPUs (Intel Xeon).", "HSE06 single point with band energies (10 atoms, 75 k-points, bands at 4 k-points, spin-polarised): 1.7 min on 16 vCPUs (Intel Xeon).", "r²SCAN+U single point with independent-particle optics, 2 runs (10 atoms, 7×7×7 k-mesh, spin-polarised): 31 s (1 k-point for the optics, 19 empty bands) and 80 s (37 empty bands, k·p interpolation between the k-points) on 16 vCPUs (Intel Xeon).", "Together these used 74 vCPU-minutes."]}}